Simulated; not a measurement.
{"formula": "BiCuP2Se6", "space_group": "P-31c", "property": "point defect", "of": {"defect": "Se vacancy"}, "method": {"name": "r²SCAN+rVV10 supercell at one k-point, searched from several starting structures in PBEsol, corrected for its size, and set against HSE06's band edges", "program": "VASP 6.6.1, with our DFT code for the band edges and the permittivity, and pydefect 0.10.1 for the correction", "known_error": "Seven anion vacancies' levels were 0.6 eV from measured ones on average; formation energies were 0.5 eV off for Schottky and Frenkel pairs, nearly all in halides, and a like calculation of neutral oxygen vacancies was 0.8 eV off."}, "notes": ["Charges from +4 to −2 were calculated, in a supercell of 60 atoms whose images lie 11.3 Å apart. There, at one mean-value k-point, away from Γ, VASP relaxed 17 defect structures with PBEsol, and then, with r²SCAN+rVV10, the best at each charge that the defect held. A relaxation stops, often at its first step in the second functional, once it is predicted to gain under 4 meV more in the first or 8 meV in the second, and that gain is counted. One that runs out of steps may have up to 50 meV left. The size correction (after Kumagai and Oba) uses a static permittivity taken as 11 to 88 by axis. In our DFT code's perturbation theory with r²SCAN a polar vibration is imaginary, at 34i cm⁻¹, so the crystal has no static permittivity of its own, and that vibration is taken as real and very soft.", "Only the nearest neighbours are listed, so longer bonds may be left out.", "The remaining notes are on the crystal's structure and ground state.", "The ground state's band edges weren't searched for again with spin–orbit coupling, so its gap with that may be too wide. The ground state's two gaps alone don't show whether spin–orbit coupling has inverted the bands.", "r²SCAN+rVV10 puts Cu's and Ag's filled d levels too high, so such a compound's gap is typically 0.6 to 1.1 eV too narrow, and can close.", "With spin–orbit coupling a gap in r²SCAN+rVV10 is usually too narrow, unless the bands are inverted, so it needn't be nearer the real one than the gap without."], "caution": "Some of these results are doubtful; see the notes after them.", "values": {"stable_charges": null, "transition_levels": null, "formation_energy_with_fermi_level_at_valence_band_top_eV": null, "formation_energy_with_fermi_level_in_mid_gap_eV": null}, "structure": {"cell": {"a": 6.539, "c": 13.308}, "sites": [["Bi", "2c", "1/3", "2/3", 0.25], ["Cu", "2a", 0, 0, 0.25], ["P", "4f", "1/3", "2/3", 0.6649], ["Se", "12i", 0.0299, 0.3261, 0.6203]], "relaxed_in": "r²SCAN+rVV10", "starting_structure": "a calculated one from the Materials Project"}, "ground_state": {"method": "r²SCAN+rVV10", "program": "our DFT code", "energy_above_hull_meV_per_atom": 18, "magnetic_order": "none"}, "notes_on_the_results": {"notes": ["By its imaginary polar vibration the perfect crystal would distort at 0 K, and these numbers are for the undistorted form.", "The band edges are HSE06's, by our DFT code, 1.7 eV apart. Aligned by the mean electrostatic potential, HSE06's valence-band top lies 0.57 eV below r²SCAN+rVV10's, and its conduction-band bottom 0.17 eV above r²SCAN+rVV10's, whose gap is 0.94 eV with the supercell's settings. These values leave out spin–orbit coupling, which narrows the ground state's gap by 0.24 eV. Unless it is said below, a deep level stays put while those edges move, so its depth changes by that edge's shift.", "The defect's levels aren't settled, since at a charge of −2 the whole cell rearranged. Started from the same rearrangement, the perfect supercell gains nothing that matters in PBEsol, so the rearrangement is the defect's own, and reaches too far for this cell.", "The study goes on without counting those runs of the defect, so none of the numbers below is settled. Started from the distortion around one of the defect's states, the perfect supercell falls by 0.14 eV in PBEsol, and each state's energy may hold a gain of that kind. As the Fermi level rises through the gap, the defect's charge goes from 0 to −1, then −2. (0/−1) lies 1.35 eV above the valence-band top and 0.34 eV below the conduction-band bottom. (−1/−2) lies 1.61 eV above the valence-band top and 0.07 eV below the conduction-band bottom.", "At a charge of 0, one Cu atom nearby moves 1.2 Å, and then has 4 Se at 2.48 to 2.54 Å, while one other Cu atom moves 1.1 Å. At a charge of −1, with one unpaired electron and 52% of the atoms' spin on one Bi, one Cu atom nearby moves 1.3 Å, and then has 4 Se at 2.44 to 2.48 Å, while one other Cu atom moves 1.3 Å. At a charge of −2, its nearest P (at first 2.20 Å away) moves about 0.25 Å inwards, and its nearest Cu (at first 2.67 Å away) moves about 0.6 Å outwards.", "Formation energy, not settled: 0.59 eV with the Fermi level in mid-gap (0.59 eV at the valence-band top and 0.18 eV at the conduction-band bottom), under the conditions of growth that favour the defect most, with a chemical potential, counted from the element at 0 K, of −0.05 eV for Se, in equilibrium with solid PSe from the Materials Project, solid Cu₃PSe₄ from the Materials Project and solid CuP₂Se from OQMD. These energies put the crystal 18 meV per atom above its competing phases of other formulas, which is within the functional's error, so it is taken as level with them, which narrows the chemical potentials' range or fixes them.", "At a charge of −1 the defect can capture a hole from the valence-band top, which frees 1.35 eV. Its luminescence isn't settled, since its levels aren't, so these numbers are only for information. The atoms then move, by 7.7 amu^½ Å in mass-weighted distance, and give 0.47 eV to phonons, so the emission peaks at 0.88 eV. Of that relaxation, 0.14 eV is the correction for the cell's size, mostly for the ions' polarisation beyond it. The motion and its forces are only those within the cell. By the forces that set off that motion, the phonons' mean energy is 17 meV, and so the Huang–Rhys factor is 28. That makes the band 0.21 eV wide at half its height in the cold, and 0.37 eV at 300 K. The two states' parabolas cross 0.41 eV up, which is the classical barrier to capture without light. Any error in HSE06's gap passes into these energies.", "At a charge of −2 at least one starting structure didn't settle, or rearranged the whole cell, and is left out. That near the conduction-band bottom, and at so high a charge, (−1/−2) may not lie in the gap at all, given the error of the correction for the cell's size.", "These further numbers aren't settled. Another state at a charge of −2 isn't counted, since the whole cell rearranged. If it is counted, then by r²SCAN+rVV10's own states, at +1, 0, −1 and −2, (−1/−2) lies 0.22 eV below the conduction-band bottom.", "The remaining notes are on the crystal's structure and ground state.", "Another structure of this formula, a measured one (COD 4327329) in space group R-3, lies 12 meV per atom below the crystal."]}, "run_times": {"this_property": ["Our DFT code, r²SCAN single point, 2 runs (20 atoms): 20 s (32 k-points) and 26 s (108 k-points) on 4 vCPUs (AMD EPYC).", "Our DFT code, r²SCAN single point with band energies, 3 runs (20 atoms, 75 k-points): from 12 s (bands at 12 k-points) to 15 s (bands at 36 k-points) on 16 vCPUs (AMD EPYC), summing to 40 s.", "Our DFT code, HSE06 single point with band energies (20 atoms, 32 k-points, bands at 3 k-points): 3.4 min on 16 vCPUs (AMD EPYC).", "Our DFT code, r²SCAN single point with band energies (20 atoms, 48 k-points, bands at 4 k-points): 23 s on 4 vCPUs (AMD EPYC).", "Our DFT code, r²SCAN DFPT Γ-point phonons, permittivity and Born charges with their ground state (20 atoms, 75 k-points, further k-points of its own for the field's response): 3.4 min on 16 vCPUs (AMD EPYC).", "Our DFT code, r²SCAN DFPT Γ-point phonons with their ground state (20 atoms, 256 k-points): 4.0 min on 16 vCPUs (AMD EPYC).", "pydefect, finite-size charge corrections, 19 runs: 2 to 3 s each on 4 vCPUs (AMD EPYC), summing to 54 s.", "Its runs, timed or not, include those on the perfect crystal, and any on an element, but not those behind its hull of competing phases."]}}